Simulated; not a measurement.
{"formula": "CuCrF6", "space_group": "R-3", "property": "dielectric response", "method": {"name": "r²SCAN+U (U = 1 eV on Cr) finite displacements for the vibrations and the Born charges, by forces and Berry phases, and HSE06 perturbation theory for the electronic permittivity, at 0 K, in its magnetic order", "program": "dft", "known_error": "In our tests of this method on magnetic insulators in which HSE06 gave a value, most of them with a U, the electronic permittivity was typically 5% from the measured one (12 crystals, whose mean errors reached 10%), and the static one typically 7% (15, many measured at room temperature, whose mean errors reached 21%)."}, "notes": ["Perturbation theory here doesn't take r²SCAN with spin, so the electronic permittivity is HSE06's, on the same structure.", "The indices and the reflectance, at normal incidence, hold well below the gap and above the vibrations, and the polarisability is by Clausius and Mossotti's relation. A single permittivity is a mean over directions, and the single index and the reflectance follow from the mean electronic permittivity. The principal indices are listed lowest first, and the birefringence is their spread.", "Tensors have x along a and y in the plane of a and b, and a Born tensor is that of the atom at its site's listed position, with a row for each direction of the field.", "The listed frequencies are harmonic, at Γ and transverse, with each degenerate set given once. Stability away from Γ wasn't calculated.", "The remaining notes are on the crystal's structure and ground state.", "r²SCAN+U can choose the wrong magnetic order, or give one to a crystal that really has none."], "caution": "Some of these results are doubtful; see the notes after them.", "values": {"static_permittivity": 8.1, "electronic_permittivity": 4.88, "ionic_permittivity": 3.22, "refractive_index": 2.21, "principal_refractive_indices": [2.162, 2.162, 2.302], "birefringence": 0.14, "reflectance_below_the_gap": 0.142, "electronic_polarisability_Å3_per_formula_unit": 11.9, "static_permittivity_tensor": [[7.56, 0, 0], [0, 7.56, 0], [0, 0, 9.19]], "electronic_permittivity_tensor": [[4.68, 0, 0], [0, 4.68, 0], [0, 0, 5.3]], "born_charges_e": [{"site": "Cu", "mean": 3.49, "tensor": [[3.32, 0.02, 0], [-0.02, 3.32, 0], [0, 0, 3.83]]}, {"site": "Cr", "mean": 2.1, "tensor": [[2.03, 2.0, 0], [-2.0, 2.03, 0], [0, 0, 2.25]]}, {"site": "F", "mean": -0.93, "tensor": [[-0.91, -0.91, 0.71], [-0.24, -0.87, 0.27], [0.43, 0.78, -1.01]]}], "infrared_active_frequencies_cm-1": [185, 222, 267, 276, 414, 424, 528, 534], "permittivity_that_each_adds": [0.32, 0.73, 0.75, 0.11, 0.02, 0.05, 0.43, 0.8], "other_optical_frequencies_cm-1": [170, 272, 297, 332, 448, 497], "highest_polar_longitudinal_frequency_cm-1": 604}, "structure": {"cell": {"a": 4.824, "c": 13.17}, "sites": [["Cu", "3a", 0, 0, 0], ["Cr", "3b", 0, 0, 0.5], ["F", "18f", 0.0034, 0.3616, 0.2492]], "relaxed_in": "r²SCAN+U (U = 1 eV on Cr)", "starting_structure": "a calculated one, made by putting other elements into a structure from the Materials Project or the Crystallography Open Database and relaxing it with the learned potential PET-OMat"}, "ground_state": {"method": "r²SCAN+U", "program": "dft", "energy_above_hull_meV_per_atom": 0, "magnetic_order": "ferrimagnetic"}, "notes_on_the_results": {"notes": ["Those differ slightly, which adds to the error of any difference between the runs, and can by itself fail a check.", "Of the 3.22 that the ions add to the mean permittivity, 0.80 comes from the vibration at 534 cm⁻¹ (kinetic energy 76% F and 22% Cr), 0.75 from that at 267 cm⁻¹ (41% Cu, 31% F and 28% Cr) and 0.73 from that at 222 cm⁻¹ (66% F and 30% Cu). The lowest vibration that adds 0.1 or more is at 185 cm⁻¹ (94% F), and adds 0.32. The polar vibrations' mean frequency, weighted by what each adds and taken over inverse squares, is 280 cm⁻¹.", "The lowest optical vibration's kinetic energy is 100% F, and the highest one's 76% F and 22% Cr.", "Where the gap without exact exchange is narrow or closed, as it is here, HSE06's electronic permittivity can be far off.", "Whether it has a gap depends on its magnetic state, since it is a metal in at least one other that was tried.", "The structure's symmetry forbids piezoelectricity.", "For comparison, the crystal was relaxed again and calculated wholly in PBEsol, with a U of 2.8 eV on Cr and 7 eV on Cu. Its volume there is 8.1% larger, and its space group is P-1. Its gap on the k-mesh is then 0.93 eV. That gives a mean electronic permittivity of 3.25 and a static one of 8.15, with the lowest vibration at 112 cm⁻¹. That relaxation, and any run in PBEsol with phonons or Berry phases, count in this record's times, but not in its values.", "The remaining notes are on the crystal's structure and ground state.", "The crystal has moments on Cu, which has no U, and in our tests on such compounds the gap in r²SCAN+U was typically a third of HSE06's."]}, "run_times": {"this_property": ["r²SCAN+U finite-difference Γ-point phonons with their ground state (8 atoms, 448 k-points, spin-polarised): 1.9 min on 16 vCPUs (AMD EPYC).", "r²SCAN+U single point with Berry-phase polarisation (8 atoms, 8×8×8 k-mesh, spin-polarised): 16 s on 4 vCPUs (AMD EPYC).", "r²SCAN+U single point with Berry-phase polarisation, 8 runs (8 atoms, 8×8×8 k-mesh, spin-polarised): 18 to 21 s each on 16 vCPUs (AMD EPYC), summing to 2.6 min.", "HSE06 single point (8 atoms, 98 k-points, spin-polarised): 14 s on 16 vCPUs (AMD EPYC).", "HSE06 DFPT permittivity and Born charges with their ground state (8 atoms, 98 k-points, further k-points of its own for the field's response, spin-polarised): 2.6 min on 16 vCPUs (AMD EPYC).", "PBEsol+U single point, 5 runs (8 atoms, 100 k-points, spin-polarised): 7 s to 2.0 min each on 4 vCPUs (AMD EPYC), summing to 5.1 min.", "PBEsol+U search for the lowest filling of the orbitals, 3 runs (8 atoms, 3×3×3 k-mesh, spin-polarised, light settings): 6 to 42 s each on 4 vCPUs (AMD EPYC), summing to 69 s.", "PBEsol+U single point, 6 runs (8 atoms, spin-polarised): from 7 s (48 k-points, light settings) to 18 s (100 k-points) on 4 vCPUs (AMD EPYC), summing to 71 s.", "PBEsol+U single point, 2 runs (8 atoms, spin-polarised): 15 s (448 k-points) and 16 s (384 k-points) on 16 vCPUs (AMD EPYC).", "PBEsol+U relaxation (8 atoms, 6×6×6 k-mesh, spin-polarised, 17 steps): 81 s on 4 vCPUs (AMD EPYC).", "PBEsol+U relaxation, 2 runs (8 atoms, 210 k-points, spin-polarised): 11 s (2 steps) and 32 s (13 steps) on 16 vCPUs (AMD EPYC).", "PBEsol+U single point with band energies, 2 runs (8 atoms, 448 k-points, spin-polarised): 13 s (bands at 45 k-points) and 22 s (bands at 657 k-points) on 16 vCPUs (AMD EPYC).", "PBEsol+U DFPT Γ-point phonons, permittivity and Born charges with their ground state (8 atoms, 252 k-points, further k-points of its own for the field's response, spin-polarised): 2.1 min on 16 vCPUs (AMD EPYC).", "Together these used 3.6 vCPU-hours."]}}